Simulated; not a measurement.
{"formula": "Ca6In2ON", "space_group": "Fm-3m", "property": "Bader charges", "method": {"name": "r²SCAN, with Bader's analysis of the density", "program": "our DFT code", "known_error": "In our tests on over 100 crystals, our DFT code's and VASP's mean charges of an element differed by 0.01 e in the median, and by about 0.3 e at most, in perchlorates, where our DFT code's match a calculation with all the electrons."}, "notes": ["A Bader charge is not an oxidation state: in a salt it's usually smaller, and in an alloy it also counts how the atoms share the space.", "Our own script averages the atoms' charges, and gives any maximum of the density on a bond between two like atoms of a non-metal or metalloid to those atoms.", "Electrons between the atoms, as in an electride, count as an atom's unless the density has a maximum there."], "caution": "The crystal's structure or ground state is in some doubt; see the notes after the results.", "structure": {"cell": {"a": 9.788}, "sites": [["Ca", "24e", 0.2526, 0, 0], ["In", "8c", 0.25, 0.25, 0.25], ["O", "4a", 0, 0, 0], ["N", "4b", 0.5, 0.5, 0.5]], "relaxed_in": "r²SCAN", "starting_structure": "a calculated one from the Alexandria database"}, "values": {"mean_charges_e": {"Ca": 1.34, "In": -2.2, "O": -1.59, "N": -2.07}, "mean_basin_volumes_Å3": {"Ca": 15.0, "In": 53.3, "O": 17.7, "N": 20.1}}, "ground_state": {"method": "r²SCAN", "program": "our DFT code", "energy_above_hull_meV_per_atom": 26, "magnetic_order": "ferromagnetic", "kind_of_order_is_decided_in_this_method": false}, "notes_on_the_results": {"notes": ["The remaining notes are on the crystal's structure and ground state.", "The magnetic order is undecided, since the lowest states are too close to rank with confidence. DFT often gives a metal weak moments that the real one lacks, so this one's may not be real."]}, "run_times": {"this_property": ["Our DFT code, r²SCAN single point with Bader charges (10 atoms, 7×7×7 k-mesh, spin-polarised): 37 s on 4 vCPUs (AMD EPYC)."]}}